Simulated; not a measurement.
{"formula": "Sr2Co2O5", "space_group": "P1", "property": "orbital make-up of the electronic states", "method": {"name": "r²SCAN+U (U = 2.3 eV on Co), with Löwdin's projections of the states", "program": "our DFT code", "known_error": "In our tests on eleven compounds of Cr to Ni, VASP's U, which acts on other orbitals than our DFT code's, gave the d states 1 to 9 points more of the valence edge, in one made the lowest empty state another band's, and moved the d states' centre up by up to 0.4 eV and the anion's p down by up to 0.6 in the five where those were compared, while another choice of orbitals often changes a share by 10 to 60% of itself."}, "notes": ["Our DFT code projects the states on free atoms' orbitals, made orthogonal by Löwdin's method, and our own script averages over energy, so counts and shares are approximate.", "A shell's centre is the mean energy of the middle 80% of its filled states, over all its element's atoms, and its marks are the means around their 10% and 90% points. Its count includes its share of the bonds, so a formally empty shell has one too.", "What a shell has below the lowest energy that is counted, as in the 2s bands of N, O and F, is left out, so its count can be short.", "Energies are from the valence-band top, and states are counted down to −12 eV. A shell may have gaps between its marks, so its centre is a mean and needn't be a level. Weight in a distant band can pull a mark far out, and the centre too.", "The U lowers the filled states of the shell that it acts on and raises the empty ones, so these figures depend on its size.", "The shares of the highest filled and the lowest empty state are means over any states that are degenerate with them. Those within 0.3 eV can differ, since a flatter band nearby can outweigh that state.", "The rest of the states lies in shells that aren't named, such as most elements' outer s, or in no orbital, as between the atoms. Most metals' empty p shells aren't projected on, so their neighbours' counts and shares take in part of that weight.", "The empty d shell of Sr is projected on for the shares, and not for the counts.", "The d shell of Sr is wide enough to take in part of the neighbours' states, so its weight in the filled states can be too high.", "The remaining notes are on the crystal's structure and ground state.", "In our tests on oxides, the gap in r²SCAN with a U missed measured ones by 0.5 eV on average, and was about as often too wide as too narrow.", "r²SCAN+U can choose the wrong magnetic order, or give one to a crystal that really has none."], "caution": "The crystal's structure or ground state is in some doubt; see the notes after the results.", "values": {"filled_shells": {"Co 3d": {"electrons_per_atom": 6.9, "centre_eV": -4.35, "lower_mark_eV": -6.6, "upper_mark_eV": -1.1}, "O 2p": {"electrons_per_atom": 5.2, "centre_eV": -2.5, "lower_mark_eV": -5.1, "upper_mark_eV": -0.8}}, "shares_within_0.3_eV_of_the_valence_band_top_percent": {"O 2p": 70, "Co 3d": 25, "Sr 4d": 2, "the rest": 3}, "shares_within_0.3_eV_of_the_conduction_band_bottom_percent": {"Co 3d": 45, "O 2p": 43, "Sr 4d": 1, "the rest": 11}, "shares_of_the_highest_filled_state_percent": {"O 2p": 74, "Co 3d": 22, "Sr 4d": 1, "the rest": 3}, "shares_of_the_lowest_empty_state_percent": {"Co 3d": 48, "O 2p": 39, "Sr 4d": 1, "the rest": 13}, "other_spins_edge_below_the_valence_band_top_eV": 0.14, "other_spins_edge_above_the_conduction_band_bottom_eV": 0.55, "top_and_bottom_have_opposite_spins": true}, "structure": {"cell": {"a": 5.385, "b": 5.498, "c": 8.835, "alpha": 107.34, "beta": 107.31, "gamma": 91.47}, "sites": [["Sr", "1a", 0, 0, 0], ["Sr", "1a", 0.2212, 0.2404, 0.4423], ["Sr", "1a", 0.4985, 0.5211, -0.0005], ["Sr", "1a", 0.7234, 0.7201, 0.4436], ["Co", "1a", 0.1082, 0.6208, 0.2221], ["Co", "1a", 0.3961, 0.9349, 0.7247], ["Co", "1a", 0.6076, 0.1202, 0.2208], ["Co", "1a", 0.895, 0.3051, 0.7177], ["O", "1a", 0.2374, 0.7257, 0.5124], ["O", "1a", 0.2501, 0.2496, 0.7212], ["O", "1a", 0.3457, 0.3784, 0.2117], ["O", "1a", 0.369, 0.8794, 0.2308], ["O", "1a", 0.4618, 0.9567, 0.946], ["O", "1a", 0.7391, 0.2847, 0.4977], ["O", "1a", 0.7492, 0.9851, 0.7213], ["O", "1a", 0.8495, 0.3586, 0.2121], ["O", "1a", 0.8735, 0.8658, 0.2312], ["O", "1a", 0.9511, 0.5135, 0.9293]], "relaxed_in": "r²SCAN+U (U = 2.3 eV on Co)", "starting_structure": "a calculated one from the Materials Project"}, "ground_state": {"method": "r²SCAN+U", "program": "our DFT code", "energy_above_hull_meV_per_atom": 17, "magnetic_order": "ferrimagnetic", "kind_of_order_is_decided_in_this_method": false}, "notes_on_the_results": {"notes": ["The remaining notes are on the crystal's structure and ground state.", "Another structure of this formula, one from the Materials Project in space group Pnma, lies 15 meV per atom below the crystal.", "The electrons with a U may settle in several states, and this is the lowest that a search found in this cell."]}, "run_times": {"this_property": ["Our DFT code, r²SCAN+U single point with density of states, 2 runs (18 atoms, 144 k-points, 847-point k-mesh for the density of states, spin-polarised): 6.8 to 10 min each on 16 vCPUs (Intel Xeon).", "Of these, the runs added for the analysis of the shells (methods run: r²SCAN+U) used 1.8 vCPU-hours.", "Of these, the runs added for the analysis of the band edges (methods run: r²SCAN+U) used 2.8 vCPU-hours.", "A calculation may also rest on runs that weren't added for it."]}}